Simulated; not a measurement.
{"formula": "BiGaTeO6", "space_group": "P-31c", "property": "refractive index and optical absorption", "method": {"name": "r²SCAN with spin–orbit coupling, by independent particles, with the shift that would give HSE06's gap without the coupling, and without excitons, local fields or phonons", "program": "dft", "known_error": "In our tests it missed 15 measured gaps of compounds of Tl, Pb or Bi by 0.4 eV on average, mostly too low, and eight refractive indices were 4% too high."}, "notes": ["Each transition is smeared by 0.1 eV, which limits how well an onset is placed.", "The remaining notes are on the crystal's structure and ground state.", "With spin–orbit coupling a gap in r²SCAN is usually too narrow, so it needn't be nearer the real one than the gap without."], "structure": {"cell": {"a": 5.164, "c": 10.015}, "sites": [["Bi", "2b", 0, 0, 0], ["Ga", "2c", "1/3", "2/3", 0.25], ["Te", "2d", "2/3", "1/3", 0.25], ["O", "12i", 0.0075, 0.3743, 0.6427]], "relaxed_in": "r²SCAN", "starting_structure": "a calculated one from the Alexandria database"}, "values": {"refractive_index_at_long_wavelengths": 2.14, "electronic_permittivity": 4.6, "refractive_index_at_589_nm": 2.23, "refractive_index_at_589_nm_by_polarisation": {"across c": 2.22, "along c": 2.25}, "birefringence_at_long_wavelengths": 0.019, "birefringence_at_589_nm": 0.028, "abbe_number": 17, "onset_of_direct_absorption_at_1_per_μm_eV": 3.43, "onset_above_band_gap_eV": 0.3, "onset_of_direct_absorption_at_10_per_μm_eV": 3.82, "direct_absorption_at_589_nm_per_μm": 0, "efficiency_of_an_ideal_solar_cell_0.5_μm_thick_by_direct_absorption_percent": 1.3}, "ground_state": {"method": "r²SCAN", "program": "dft", "energy_above_hull_meV_per_atom": 0, "magnetic_order": "none"}, "notes_on_the_results": {"notes": ["Every transition is moved up by 0.77 eV, which without the coupling would make the least direct gap 3.94 eV, as in HSE06. The coupling narrows r²SCAN's least direct gap by 0.52 eV, to 2.66 eV, which the shift makes 3.42 eV. It narrows r²SCAN's band gap by 0.40 eV, and the same change turns the 3.53 eV in HSE06 into 3.13 eV.", "The polarisations' onsets lie close together: their spread, from where one reaches 1 per μm to where all do, is 0.04 eV.", "Up to 10 eV, the mean ε₂, smoothed, has peaks of 4.5 at 5.7 eV and 4.4 at 6.7 eV.", "Sunlight (AM1.5G) offers 1.2 mA/cm² above the band gap of 3.13 eV, of which a film 500 nm thick on a mirror, with no reflection at its front, absorbs 0.5 by direct transitions. With only the radiative loss of a perfect absorber with that gap, a film's efficiency would be 1.3%.", "Without the coupling, by the same functional and shift, absorption would reach 1 per μm at 3.98 eV, which is 0.45 eV above its band gap of 3.53 eV; the spread between polarisations would be 0.14 eV; the index at 589 nm would be 2.16; the Abbe number would be 23.5; a film's efficiency would be 0.0%.", "The remaining notes are on the crystal's structure and ground state.", "Without spin–orbit coupling, a wide gap in r²SCAN of an oxide of Bi is typically within about 10% of the measured edge of absorption."]}, "run_times": {"this_property": ["r²SCAN single point (18 atoms, 48 k-points): 9 s on 4 vCPUs (AMD EPYC).", "HSE06 single point with band energies (18 atoms, 48 k-points, bands at 2 k-points): 22 s on 16 vCPUs (AMD EPYC).", "r²SCAN+SOC single point with band energies (18 atoms, 48 k-points, with a search for the band edges over many further k-points): 13 s on 16 vCPUs (AMD EPYC).", "r²SCAN+SOC single point with independent-particle optics (18 atoms, 75 k-points, 4,800-point k-mesh for the optics, 104 empty bands): 32 min on 32 vCPUs (AMD EPYC).", "r²SCAN single point with independent-particle optics (18 atoms, 75 k-points, 4,800-point k-mesh for the optics, 52 empty bands): 4.3 min on 16 vCPUs (AMD EPYC).", "r²SCAN single point with independent-particle optics (18 atoms, 75 k-points, 52 empty bands): 3.8 min on 4 vCPUs (AMD EPYC).", "Together these used 19 vCPU-hours."]}}